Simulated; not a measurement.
{"formula": "LaAsS", "space_group": "Pnma", "property": "Seebeck coefficient against doping and temperature", "of": {"carriers": "electrons"}, "method": {"name": "Boltzmann equation at a constant relaxation time, on HSE06's bands with spin–orbit coupling, as our own script fitted them to its levels and r²SCAN's", "program": "The DFT code and BoltzTraP2 26.3.1", "known_error": "In our tests on five undoped semimetals at 300 K, it had the wrong sign in two, and missed the measured coefficients by 8 to 79 μV/K, while it gave another, Fe₂VAl, a false gap of about 1 eV. In later tests with the DFT code on ScAs and WSi₂, whose bands overlap by over 1 eV, it had the right signs, and missed their small coefficients by up to 7 μV/K. In our tests on 16 doped crystals with gaps under 1 eV in r²SCAN, it missed 66 measured coefficients by 20 μV/K in the median, and nine in ten by under 70. Our checks add no k-points between the lines that a note describes, so a value can occasionally be off by several times what they show, above all where many bands cross near an edge, as in a supercell. The valence and conduction bands come so close near the Fermi level that the interpolation may not follow them, which our checks wouldn't show. That can put the mean conductivities about 10% off, the first set's mean coefficients about 10% or 10 μV/K, whichever is more, and the other values perhaps further."}, "notes": ["The undoped values hang on the gap, and the coefficient above all on the assumption that electrons and holes have the same relaxation time.", "Each mass is that of one parabolic band with as many electrons and the same conductivity or Seebeck coefficient. Those are of the electrons alone, and count the undoped crystal's own among them.", "While one sign of carrier conducts, the coefficient depends on how the relaxation time changes with energy, and not on its length. The second set of values has scattering in proportion to the density of states, which in doped crystals missed measurements by more, nearly always falling short, and sometimes had the wrong sign.", "Doping only moves the Fermi level in the static crystal's bands, which is crude at 10²¹ per cm³. Phonon drag and polarons are left out, and whether the crystal can be so doped or so heated isn't calculated."], "caution": "Some of these results are doubtful; see the notes after them.", "structure": {"cell": {"a": 17.784, "b": 3.975, "c": 4.083}, "sites": [["La", "4c", 0.1464, 0.25, 0.2305], ["As", "4c", 0.0025, 0.25, 0.6965], ["S", "4c", 0.3142, 0.25, 0.2335]], "relaxed_in": "r²SCAN", "starting_structure": "a calculated one from the Materials Project"}, "values": {"net_doping_per_cm3": [1e+18, 1e+19, 1e+20, 1e+21], "seebeck_coefficient_microvolt_per_K": {"300 K": [-155, -136, -34, null], "600 K": [-43, -125, -76, null], "900 K": [-34, -74, -113, null]}, "seebeck_coefficient_with_scattering_by_density_of_states_microvolt_per_K": {"300 K": [-134, -98, 15, null], "600 K": [-36, -84, -7, null], "900 K": [-15, -35, -31, null]}, "seebeck_coefficient_by_axis_microvolt_per_K": {"a": {"300 K": [null, null, null, null], "600 K": [null, null, null, null], "900 K": [null, null, null, null]}, "b": {"300 K": [-171, -138, -31, null], "600 K": [-65, -136, -73, null], "900 K": [-55, -91, -112, null]}, "c": {"300 K": [-115, -129, -39, null], "600 K": [12, -94, -80, null], "900 K": [17, -28, -111, null]}}, "conductivity_over_relaxation_time_1e18_per_ohm_m_s": {"300 K": [1.1, 5.7, 27, null], "600 K": [4.4, 5.9, 25, null], "900 K": [8.4, 8.9, 23, null]}, "conductivity_over_relaxation_time_by_axis_1e18_per_ohm_m_s": {"a": {"300 K": [null, null, null, null], "600 K": [null, null, null, null], "900 K": [null, null, null, null]}, "b": {"300 K": [2.5, 13, 61, null], "600 K": [9.4, 13, 56, null], "900 K": [17, 19, 51, null]}, "c": {"300 K": [0.94, 4.2, 20, null], "600 K": [3.8, 4.6, 18, null], "900 K": [7.5, 7.5, 17, null]}}, "undoped_seebeck_coefficient_microvolt_per_K": {"300 K": -24, "600 K": -28, "900 K": -29}, "undoped_seebeck_coefficient_with_scattering_by_density_of_states_microvolt_per_K": {"300 K": -31, "600 K": -26, "900 K": -13}, "undoped_seebeck_coefficient_by_axis_microvolt_per_K": {"a": {"300 K": null, "600 K": null, "900 K": null}, "b": {"300 K": -45, "600 K": -51, "900 K": -50}, "c": {"300 K": 25, "600 K": 27, "900 K": 22}}, "undoped_conductivity_over_relaxation_time_1e18_per_ohm_m_s": {"300 K": 0.92, "600 K": 4.4, "900 K": 8.3}, "undoped_conductivity_over_relaxation_time_by_axis_1e18_per_ohm_m_s": {"a": {"300 K": null, "600 K": null, "900 K": null}, "b": {"300 K": 1.9, "600 K": 9.2, "900 K": 17}, "c": {"300 K": 0.83, "600 K": 3.9, "900 K": 7.5}}, "undoped_carriers_of_each_sign_per_cm3": {"300 K": 7.5e+17, "600 K": 5.4e+18, "900 K": 1.4e+19}, "fermi_level_above_the_conduction_band_bottom_eV": {"300 K": [-0.03, 0.03, 0.2, null], "600 K": [-0.04, 0.0, 0.18, null], "900 K": [-0.05, -0.02, 0.15, null]}, "conductivity_mass_in_electron_masses": {"300 K": [0.043, 0.05, 0.1, null], "600 K": [0.064, 0.068, 0.11, null], "900 K": [0.089, 0.091, 0.12, null]}, "seebeck_mass_in_electron_masses": {"300 K": [0.26, 0.25, 0.24, null], "600 K": [0.26, 0.26, 0.29, null], "900 K": [0.28, 0.29, 0.33, null]}, "highest_power_factor_over_relaxation_time_1e10_W_per_m_K2_s": {"300 K": 11, "600 K": 22, "900 K": 41}, "doping_at_that_power_factor_per_cm3": {"300 K": 8e+18, "600 K": 6e+20, "900 K": 5e+20}, "seebeck_coefficient_at_that_power_factor_microvolt_per_K": {"300 K": -150, "600 K": -51, "900 K": -74}, "with_a_coefficient_of_at_least_100_microvolt_per_K": {"highest_power_factor_over_relaxation_time_1e10_W_per_m_K2_s": {"600 K": 17, "900 K": 32}, "doping_at_that_power_factor_per_cm3": {"600 K": 4e+19, "900 K": 2e+20}, "seebeck_coefficient_at_that_power_factor_microvolt_per_K": {"600 K": -116, "900 K": -100}}, "gap_of_these_bands_eV": 0.1}, "ground_state": {"method": "r²SCAN", "program": "dft", "energy_above_hull_meV_per_atom": 0, "magnetic_order": "none"}, "notes_on_the_results": {"notes": ["The bands are r²SCAN's, corrected by a fit to HSE06's own levels at 50 k-points. Near the edges the fit misses a point that is left out of it by about 7 meV, on average.", "The bands have a gap of 0.10 eV, against a gap of 0.10 eV in r²SCAN with spin–orbit coupling. A narrow gap or an overlap can change much with the method, and these results with it. HSE06 was made self-consistent on a thin k-mesh, which can widen a narrow gap by about 0.05 eV. HSE06 places f bands only roughly, so these results would be unreliable if the narrow f bands of La lay near a band edge, which this calculation doesn't tell.", "The sums count the calculated bands' states within 1.2 eV of the band edges, with BoltzTraP2's limit on the Fermi function's argument (fd._FD_XMAX) set to 60. For the second set, our script finds the mean squared velocity at each energy in bins of 0.005 meV, on up to eight randomly shifted k-meshes.", "BoltzTraP2 interpolated the bands from 708 k-points that symmetry leaves distinct, and misses further points near the edges by about 4 meV. The crystal's lattice planes lie up to 17.8 Å apart, so each k-point near a band edge was put on a line of 16 across the zone, at right angles to those planes. As a check, the sums were repeated with lines of half as many, and with a Fourier series that is smoother from one line to the next, and on a coarser mesh of the interpolated bands, each time with other random shifts. That changes the given tables of Seebeck coefficients and conductivities by 5% or less, with a coefficient's size taken as at least 86 μV/K and at most 500. The values along an axis are null wherever it conducts under 2% as well as the best, since the fit's errors of a few meV can exceed the bands' own dispersion along it.", "If the real crystal has a gap, even HSE06 may leave it too narrow or closed, since the structure was relaxed without one, which can move the bonds that set it.", "The undoped crystal's own electrons and holes change the coefficient by 10 μV/K or more up to 10¹⁸ per cm³ at 300 K, up to 10¹⁹ at 600 K and up to 10¹⁹ at 900 K, and the second set's often at heavier doping and lower temperature too. Those values hang on the gap, and on giving electrons and holes the same relaxation time.", "A Seebeck coefficient is also null where the Fermi level would lie over 0.5 eV beyond the gap, which wasn't calculated.", "The values without an axis are for grains of all orientations side by side. It can conduct under 5% as well along a as it does at best, so the coefficient there is of little use, and a few carriers of the other sign can set it.", "The highest power factor is sought among the dopings of 10¹⁷ to 10²¹ per cm³ that give the coefficient the carriers' own sign, and leave the Fermi level within 0.5 eV of the gap. At 600 and 900 K its coefficient is under 100 μV/K in size, so the carriers' own conduction of heat would leave a poor thermoelectric.", "The remaining notes are on the crystal's structure and ground state.", "Learned potentials relaxed some other structures of this formula and put them higher, and DFT didn't calculate them, so one may still be lower.", "The ground state's bands, in r²SCAN, touch or overlap only slightly, and that functional can close a real gap."]}, "run_times": {"this_property": ["r²SCAN+SOC single point with band energies, 13 runs (12 atoms, 64 k-points): from 20 s (bands at 8 k-points) to 4.3 min (bands at 96 k-points) on 16 vCPUs, summing to 15 min.", "Gaussian-process model of a hybrid's correction to the bands, 4 runs: 1 to 2 s each on 4 vCPUs (AMD EPYC), summing to 7 s.", "HSE06+SOC single point with band energies, 3 runs (12 atoms, 18 k-points, light settings): from 2.8 min (bands at 12 k-points) to 4.3 min (bands at 18 k-points) on 16 vCPUs (AMD EPYC), summing to 10 min.", "BoltzTraP2, band interpolation and Boltzmann transport, 4 runs (12 atoms, 8 bands): from 21 s to 42 s (both of those: 708 irreducible k-points) on 4 vCPUs (Intel Xeon), summing to 2.0 min.", "Together these used 6.8 vCPU-hours."]}}